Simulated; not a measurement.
{"formula": "NiSnSe4", "space_group": "C2/m", "property": "magnetic ground state among collinear orders", "method": {"name": "r²SCAN+rVV10", "program": "dft", "known_error": "On metals of V to Ni other than oxides and halides in our tests, it told rightly whether a magnet has a net moment or is an antiferromagnet in 82 of 96, made strong magnets' net moments 14% too large on average, and gave moments to 13 of 22 that have no magnetic order. Its competing phases and elements may have used any of our builds. Put on one zero, their energies agreed within 0.13 meV per atom in nine of ten, but about one magnetic run in fifty ended in another state."}, "notes": ["The values leave out spin–orbit coupling."], "structure": {"cell": {"a": 11.377, "b": 3.705, "c": 6.372, "beta": 100.37}, "sites": [["Ni", "2a", 0, 0, 0], ["Sn", "2d", 0, 0.5, 0.5], ["Se", "4i", 0.1325, 0, 0.3454], ["Se", "4i", 0.3818, 0, 0.0979]], "relaxed_in": "r²SCAN+rVV10", "starting_structure": "a calculated one from the Open Quantum Materials Database"}, "values": {"magnetic_order": "none", "kind_of_order_is_decided_in_this_method": true, "net_moment_μB_per_formula_unit": 0.0}, "ground_state": {"method": "r²SCAN+rVV10", "program": "dft", "energy_above_hull_meV_per_atom": 62}, "notes_on_the_results": {"notes": ["The crystal's relaxation began in space group P-1 with 6 atoms in the primitive cell, and ended within 0.03 Å of the higher symmetry of space group C2/m.", "No lower state came from starting with parallel or opposed spins."]}}